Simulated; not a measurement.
{"formula": "Sc3Ag2Al7", "space_group": "R-3m", "property": "Bader charges", "method": {"name": "r²SCAN, with Bader's analysis of the density", "program": "our DFT code", "known_error": "In our tests on over 100 crystals, our DFT code's and VASP's mean charges of an element differed by 0.01 e in the median, and by about 0.3 e at most, in perchlorates, where our DFT code's match a calculation with all the electrons."}, "notes": ["Sites are numbered by element in the order of the structure's list, and are given only where an element's atoms differ by 0.05 e or more.", "A Bader charge is not an oxidation state: in a salt it's usually smaller, and in an alloy it also counts how the atoms share the space.", "Our own script averages the atoms' charges, and gives any maximum of the density on a bond between two like atoms of a non-metal or metalloid to those atoms.", "Electrons between the atoms, as in an electride, count as an atom's unless the density has a maximum there."], "values": {"mean_charges_e": {"Sc": 1.44, "Ag": -1.6, "Al": -0.16}, "charges_of_unlike_sites_e": {"Sc1": 1.54, "Sc2": 1.39}, "mean_basin_volumes_Å3": {"Sc": 13.0, "Ag": 24.7, "Al": 17.9}}, "structure": {"cell": {"a": 5.368, "c": 25.717}, "sites": [["Sc", "3a", 0, 0, 0], ["Sc", "6c", 0, 0, 0.1436], ["Ag", "6c", 0, 0, 0.3351], ["Al", "3b", 0, 0, 0.5], ["Al", "18h", 0.1631, 0.8369, 0.2483]], "relaxed_in": "r²SCAN", "starting_structure": "a calculated one from the Alexandria database"}, "ground_state": {"method": "r²SCAN", "program": "our DFT code", "energy_above_hull_meV_per_atom": 25, "magnetic_order": "none"}, "run_times": {"this_property": ["Our DFT code, r²SCAN single point with Bader charges (12 atoms, 500 k-points): 32 s on 4 vCPUs (AMD EPYC)."]}}